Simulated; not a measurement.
{"formula": "Sr2Pb", "space_group": "Pnma", "property": "band gap under pressure", "method": {"name": "r²SCAN, from cells of slightly less and more volume with the shape and atoms relaxed, at 0 K", "program": "dft", "known_error": "In our tests of r²SCAN on nine mostly stiff crystals without moments, the gap's dE/d ln V was on average 1.0 eV from the measured one and its dE/dP 7 meV per GPa, though a soft crystal's error per GPa can be many times that."}, "notes": ["The remaining notes are on the crystal's structure and ground state.", "The ground state's two gaps alone don't show whether spin–orbit coupling has inverted the bands.", "Without spin–orbit coupling, the gap in r²SCAN of a compound of Pb, Bi or Po can be far wider than the real one, as it is in PbTe and Bi₂Te₃.", "With spin–orbit coupling a gap in r²SCAN is usually too narrow, unless the bands are inverted, so it needn't be nearer the real one than the gap without."], "caution": "Some of these results are doubtful; see the notes after them.", "structure": {"cell": {"a": 8.518, "b": 5.429, "c": 10.152}, "sites": [["Sr", "4c", 0.0198, 0.25, 0.1797], ["Sr", "4c", 0.1548, 0.25, 0.575], ["Pb", "4c", 0.2517, 0.25, 0.895]], "relaxed_in": "r²SCAN", "starting_structure": "a measured one from the Crystallography Open Database"}, "values": {"gap_slope_with_pressure_meV_per_GPa": 74.3, "gap_slope_with_log_volume_eV": -1.82, "least_direct_gap_slope_with_log_volume_eV": -1.82, "hydrostatic_bulk_modulus_GPa": 24.5}, "ground_state": {"method": "r²SCAN", "program": "dft", "energy_above_hull_meV_per_atom": 0, "band_gap_eV": 0.39, "band_gap_with_spin_orbit_eV": 0.26, "magnetic_order": "none"}, "notes_on_the_results": {"notes": ["With 1% less and more volume (steps of 0.01 in ln V), and the shape and atoms relaxed, the pressure changes by +0.25 and −0.24 GPa, which is a bulk modulus of 24.5 GPa. Each 1% of volume changes a by 0.53%, b by 0.21% and c by 0.26%.", "The r²SCAN gap changes by +18 meV when squeezed and by −18 meV when stretched, so dE/d ln V is −1.82 eV and dE/dP is 74.3 meV per GPa.", "The gap stays direct, so the least direct gap has nearly the same slope.", "Spin–orbit coupling may invert the bands, and these values, which leave it out, could then be far off."]}, "run_times": {"this_property": ["r²SCAN relaxation in a fixed cell, 8 runs (12 atoms, 90 k-points): from 9 s (1 step) to 19 s (3 steps) on 16 vCPUs (AMD EPYC), summing to 1.7 min.", "r²SCAN single point with band energies, 3 runs (12 atoms, 54 k-points, bands at 52 k-points): 12 to 13 s each on 16 vCPUs (AMD EPYC), summing to 37 s.", "Together these used 37 vCPU-minutes."]}}